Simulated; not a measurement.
{"formula": "La2ZnMnO6", "space_group": "R-3", "property": "altermagnetism and spin splitting", "method": {"name": "r²SCAN+U (U = 1.7 eV on Mn)", "program": "dft", "known_error": "Its classing of a given order agreed with a second analysis for all 137 antiferromagnets in our tests, so it is as sure as the calculated order and structure."}, "notes": ["In the calculated order, spins are opposed in all of the Mn–Mn pairs at 5.46 Å and in none at 5.55 Å. The real crystal's pattern can be another.", "The remaining notes are on the crystal's structure and ground state.", "In our tests on oxides, the gap in r²SCAN with a U missed measured ones by 0.5 eV on average, and was about as often too wide as too narrow.", "r²SCAN+U can choose the wrong magnetic order, or give one to a crystal that really has none."], "values": {"is_altermagnet": false, "largest_spin_moment_within_a_sphere_μB": 2.61}, "structure": {"cell": {"a": 5.551, "c": 13.277}, "sites": [["La", "6c", 0, 0, 0.2505], ["Zn", "3a", 0, 0, 0], ["Mn", "3b", 0, 0, 0.5], ["O", "18f", 0.016, 0.4437, 0.2479]], "relaxed_in": "r²SCAN+U (U = 1.7 eV on Mn)", "starting_structure": "a calculated one from the Materials Project"}, "ground_state": {"method": "r²SCAN+U", "program": "dft", "energy_above_hull_meV_per_atom": 0, "magnetic_order": "antiferromagnetic"}, "notes_on_the_results": {"notes": ["It isn't an altermagnet, since a translation takes one spin's atoms to the other's, which makes the two spins' bands the same at every k-point. None of the orders that were searched is one."]}}